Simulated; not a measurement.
{"material": "amorphous As₂₃Te₇₇", "family": "infrared chalcogenide glasses", "design": {"base": "Te", "second": "As", "second_percent": 23, "third": null, "third_percent": 0, "fourth": null, "fourth_percent": 0}, "nominal_atomic_percent": {"As": 23.0, "Te": 77.0}, "method": "One cell of this glass, which learned potentials quenched from the melt and DFT then relaxed. One cell's values scatter about the glass's. The melts were cooled under a load, which was chosen to bring six trial glasses near their measured densities. So fast a quench leaves more disorder than a real glass has, and the composition may really crystallise or unmix. VASP then calculated the cells in r²SCAN+rVV10 at one k-point, without spin. A cell counts as relaxed if no force is over 0.15 eV/Å. A learned potential proposes how the ions follow a strain or a field, and directions in which it slides are pinned. That can leave one cell's modulus a fifth too high. The moduli are Voigt's averages, an upper bound. Neighbours are counted within 0.4 Å of the sum of their covalent radii but not across four-membered rings, and their means are over the atoms. The mean bond length averages each kind of bond's median. The formation energy is from the elements' crystals and molecules, whose runs had their own cutoff and k-meshes, with no correction. The electrons' responses are plain r²SCAN's. The spectrum is of independent electrons on a finer mesh, with the empty bands raised by HSE06's shift. Tauc's line is fitted where α is 100,000 to 400,000 per cm. The index is at 1550 nm, from that spectrum alone. The index leaves out the defects' absorption, below the Tauc gap or under 0.25 eV in r²SCAN. A nearly gapless cell's index can be a fifth from the others'.", "check_against_measurements": {"summary": "Against measurements on chalcogenide films and glasses, this method's mean error, and its root-mean-square error in a change, were: density 3% low and 4% (32 cases, and 1 with no value); Young's modulus 14% low and 20% (32 cases); index 7% high and 11% (18 cases); dielectric constant κ 4% high and 24% (8 cases, and 2 with no value); Tauc gap 22% low and 29% (27 cases). Over amorphous materials of all sorts, they were 1% high and 2% for 50 bond lengths, and 1% high and 13% for 53 coordination numbers. Between like materials the Tauc gap did no better than predicting no change. There were too few cases to judge dielectric constant κ. No formation energy or thermal conductivity was compared.", "properties": {"density": {"bar": "met", "least_change_taken_as_resolved": "10%"}, "Young's modulus": {"bar": "missed, with an error in a change of 20%, against a bar of 13% and 44% for predicting no change", "least_change_taken_as_resolved": "22%"}, "refractive index": {"bar": "missed, with an error in a change of 11%, against a bar of 3.5% and 22% for predicting no change", "least_change_taken_as_resolved": "13%"}, "mean bond length": {"bar": "missed, with an error in a change of 2.7% among films, against a bar of 2% and 22% for predicting no change", "least_change_taken_as_resolved": "4%"}, "mean coordination number": {"bar": "missed, with an error in a change of 13% (15% among films), against a bar of 10% and 69% for predicting no change", "least_change_taken_as_resolved": "17%"}}, "failed": {"Tauc gap, between like materials": "an error in a change of 29%, against a bar of 9% and 24% for predicting no change"}}, "atoms_in_the_cell": {"As": 24, "Te": 79}, "density_g_per_cm3": 5.526, "youngs_modulus_gpa": 19.633, "mean_coordination": 2.35, "mean_bond_length_angstrom": 2.736, "formation_energy_ev_per_atom": 0.116, "bulk_modulus_gpa": 16.122, "shear_modulus_gpa": 7.568, "failures": [], "structure_from_the_learned_potential": {"cubic_cell_side_angstrom": 15.048, "positions_angstrom": {"As": [[7.681, 3.648, 6.862], [10.663, 1.257, 13.58], [2.341, 13.855, 3.773], [1.597, 0.748, 0.613], [9.246, 4.999, 10.706], [14.752, 7.471, 1.337], [6.021, 14.325, 3.715], [3.453, 6.979, 13.753], [12.823, 13.415, 0.022], [3.062, 5.829, 0.848], [6.575, 5.703, 7.679], [2.664, 5.324, 12.123], [1.314, 7.767, 7.352], [13.018, 0.031, 6.99], [8.06, 4.21, 4.487], [6.145, 7.362, 13.723], [11.071, 12.301, 11.03], [8.681, 4.852, 13.141], [14.718, 9.613, 7.56], [13.704, 2.776, 9.124], [0.293, 4.086, 7.875], [14.923, 0.579, 8.817], [11.339, 3.436, 3.378], [4.278, 13.488, 2.232]], "Te": [[10.209, 13.546, 14.528], [9.66, 11.22, 12.991], [11.191, 1.978, 6.929], [8.097, 13.695, 2.214], [13.726, 9.813, 0.657], [11.786, 7.311, 7.755], [13.82, 14.736, 4.511], [2.642, 13.171, 10.537], [10.413, 5.214, 5.127], [4.462, 5.388, 4.29], [1.56, 8.736, 13.854], [3.671, 8.58, 5.468], [11.548, 9.982, 9.788], [1.714, 12.742, 13.454], [13.514, 12.353, 12.112], [12.889, 9.046, 5.801], [6.127, 4.504, 9.989], [8.642, 10.338, 8.529], [5.224, 4.433, 0.506], [5.622, 0.276, 9.562], [1.46, 1.08, 11.222], [13.751, 2.335, 0.7], [10.999, 1.081, 11.016], [12.002, 12.84, 7.808], [3.431, 14.218, 6.325], [3.835, 10.734, 3.664], [9.736, 4.133, 1.398], [13.665, 15.038, 13.18], [11.2, 4.242, 13.802], [4.39, 10.898, 8.938], [12.871, 6.548, 2.953], [14.704, 6.411, 8.96], [1.285, 4.207, 14.815], [13.993, 3.69, 5.638], [12.617, 12.288, 3.74], [4.881, 14.805, 12.234], [6.907, 10.946, 0.998], [13.914, 9.241, 11.202], [4.413, 3.411, 12.763], [4.302, 0.435, 0.544], [10.825, 10.047, 1.998], [1.191, 4.55, 4.158], [7.729, 13.353, 9.782], [0.635, 7.201, 4.705], [3.554, 2.62, 9.971], [5.822, 12.22, 5.297], [14.363, 6.275, 14.04], [0.305, 12.328, 9.178], [9.935, 1.395, 4.485], [8.104, 1.368, 1.409], [7.936, 14.163, 6.779], [14.624, 3.203, 11.531], [8.615, 2.38, 10.402], [6.987, 12.941, 12.609], [10.621, 7.234, 1.506], [1.545, 1.297, 3.176], [9.2, 8.064, 6.914], [12.389, 8.474, 13.401], [8.859, 7.412, 13.811], [5.99, 9.579, 12.275], [14.809, 10.611, 3.484], [0.823, 13.33, 1.144], [5.652, 2.023, 6.48], [1.633, 1.259, 6.962], [3.492, 10.772, 14.414], [3.971, 5.491, 7.158], [5.786, 9.191, 7.184], [12.188, 0.337, 1.7], [1.047, 11.605, 6.563], [2.437, 9.193, 9.909], [8.03, 1.616, 13.594], [5.482, 8.49, 0.98], [8.458, 8.871, 11.05], [11.843, 5.195, 11.052], [9.997, 12.496, 5.917], [8.329, 10.307, 3.293], [5.209, 2.702, 3.816], [4.113, 6.766, 10.186], [6.986, 6.605, 4.236]]}}, "structure_relaxed_by_dft": {"cubic_cell_side_angstrom": 15.283, "positions_angstrom": {"As": [[7.661, 3.836, 6.974], [10.7, 1.328, 13.826], [2.444, 13.952, 4.035], [1.783, 0.668, 0.854], [9.257, 4.934, 10.712], [14.927, 7.583, 1.567], [6.103, 14.531, 3.802], [3.376, 6.809, 13.963], [13.347, 13.985, 0.069], [3.415, 6.142, 1.094], [6.65, 5.968, 7.873], [2.159, 4.708, 13.371], [1.243, 7.637, 7.308], [13.318, 0.094, 6.947], [8.058, 4.324, 4.559], [6.358, 7.628, 13.661], [11.493, 12.398, 11.292], [8.708, 4.93, 13.138], [14.889, 9.488, 7.758], [13.981, 2.492, 9.067], [0.212, 3.895, 7.685], [0.32, 0.55, 9.112], [11.424, 3.625, 3.177], [4.334, 13.581, 2.398]], "Te": [[10.63, 13.839, 14.898], [9.949, 11.568, 13.294], [11.512, 2.035, 6.58], [8.162, 13.91, 2.239], [14.031, 9.982, 0.919], [11.697, 7.401, 7.857], [14.101, 14.794, 4.523], [2.369, 13.175, 10.515], [10.508, 5.188, 5.132], [4.506, 5.795, 4.587], [1.587, 8.701, 14.24], [3.834, 8.866, 5.736], [11.838, 10.024, 10.053], [1.784, 12.842, 13.644], [13.864, 12.239, 12.477], [12.986, 9.082, 6.019], [6.531, 4.924, 10.307], [8.887, 10.688, 8.762], [5.422, 4.533, 0.753], [5.5, 0.269, 9.727], [1.519, 1.284, 11.469], [14.036, 2.551, 14.507], [11.007, 0.955, 11.258], [11.982, 13.312, 7.8], [3.589, 14.433, 6.439], [4.176, 10.771, 3.691], [9.672, 4.337, 1.357], [13.992, 15.095, 13.032], [11.22, 4.228, 13.845], [4.215, 11.304, 9.065], [12.95, 6.793, 3.162], [14.787, 6.221, 8.729], [1.382, 4.367, 0.602], [14.261, 3.522, 5.397], [12.588, 12.566, 3.693], [4.825, 14.72, 12.329], [6.959, 11.201, 0.821], [14.07, 9.004, 11.434], [4.444, 3.378, 13.351], [4.389, 0.332, 0.697], [10.905, 10.221, 1.97], [1.388, 4.662, 4.29], [7.71, 13.635, 9.795], [0.698, 7.301, 4.716], [3.673, 2.729, 10.413], [6.022, 12.456, 5.454], [14.331, 6.394, 14.568], [15.166, 12.301, 9.474], [10.349, 1.348, 4.123], [8.25, 1.405, 1.429], [7.859, 14.512, 6.952], [14.666, 3.454, 11.416], [8.722, 2.332, 10.477], [7.002, 13.091, 12.718], [10.757, 7.322, 1.571], [1.775, 1.154, 3.439], [9.191, 8.366, 7.109], [12.601, 8.447, 13.74], [8.983, 7.457, 13.891], [6.159, 9.779, 12.091], [14.786, 10.838, 3.589], [1.03, 13.428, 1.08], [5.601, 2.308, 6.459], [2.146, 1.43, 7.416], [3.539, 10.754, 14.455], [3.987, 5.633, 7.815], [5.923, 9.528, 7.447], [13.299, 1.011, 1.428], [0.76, 11.62, 6.841], [2.453, 9.339, 10.065], [8.067, 1.459, 13.922], [5.688, 8.647, 0.703], [8.839, 9.194, 11.207], [12.18, 5.033, 11.226], [10.045, 13.05, 5.884], [8.414, 10.57, 3.087], [5.241, 3.176, 3.732], [4.135, 7.202, 10.283], [7.127, 6.774, 4.354]]}}, "run_times": ["melt and quench on a learned NEP in LAMMPS, and an anneal on PET-MAD-S 1.6, 6 runs (97 to 103 atoms): 980 to 1,269 s each on 4 vCPUs (AMD EPYC).", "r²SCAN+rVV10 relaxation in VASP, 6 runs (97 to 103 atoms): 1,081 to 2,212 s each on 16 vCPUs (AMD EPYC, Intel Xeon).", "a step, with no result, 4 runs: 95 to 161 s each on 16 vCPUs (AMD EPYC).", "r²SCAN+rVV10 elastic constants in VASP, 5 runs (97 to 103 atoms): 739 to 1,984 s each on 16 vCPUs (AMD EPYC, Intel Xeon).", "HSE06 levels in VASP, 4 runs (97 to 103 atoms): 215 to 327 s each on 16 vCPUs (AMD EPYC, Intel Xeon).", "r²SCAN optical spectrum in VASP, 4 runs (97 to 103 atoms): 570 to 835 s each on 16 vCPUs (AMD EPYC).", "r²SCAN+rVV10 elastic constants in VASP, with no result: 255 s on 16 vCPUs (AMD EPYC)."]}